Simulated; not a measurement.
{"series": "CH2C(C)O* + O* → CHC(C)O* + OH*, on the clean faces of conductors", "what_changes": "the face", "about": "These values are gathered from the members' own records, and the series may have further members that aren't given here. A pair of members is compared in the methods that have both. The methods disagree on it if two put it in opposite orders, each by more than any stated margin, and it's otherwise too close to tell if one is within that margin. Signs are counted likewise. A percentage is null where the mean size is within the margin. Agreement between methods doesn't show that they're right.", "quantities": [{"quantity": "the reaction's energy, in eV", "methods_and_checks": ["Plane-wave PAW DFT. rev-vdW-DF2 made the structures and vibrations, from starts that learned potentials proposed, and r²SCAN+rVV10, optB88-vdW and RPBE are single points on those structures. optB88-vdW is close kin to rev-vdW-DF2, so their agreement shows little, and RPBE has no dispersion, so it binds large fragments too weakly. A star marks what is adsorbed. Each fragment is alone in its cell on a clean face, where a film that grows is crowded and rough. Energies are electronic, with no zero-point energy unless they say so. Against 9 binding energies of H, O and small molecules on Ru, Rh and Ir, derived from measurements, the mean absolute error was 0.33 eV (29% of the mean size) in rev-vdW-DF2, 0.49 (43%) in r²SCAN+rVV10, 0.33 (29%) in optB88-vdW and 0.29 (25%) in RPBE. In rev-vdW-DF2, all of them were too strong. RPBE's error is mostly that of NH₃ and two alkanes, which it binds too weakly or not at all. In rev-vdW-DF2, 7 differences between them of over 0.2 eV (0.61 on average) were 25% off, and 100% had the right sign. So rev-vdW-DF2 missed our pass mark (0.2 eV and 25%, with differences under 50% off and 85% right in sign). Trends between faces are barely tested. No measured case had a halogen, a precursor or a large ligand, or was on Mo or a compound."], "members": [{"member": "Mo(110)", "rev-vdW-DF2": 1.21, "r²SCAN+rVV10": 1.19, "optB88-vdW": 1.31, "RPBE": 1.32}, {"member": "Mo(111)", "rev-vdW-DF2": 0.51, "r²SCAN+rVV10": 0.44, "optB88-vdW": 0.6, "RPBE": 0.43}, {"member": "Mo(321)", "rev-vdW-DF2": 0.31, "r²SCAN+rVV10": 0.29, "optB88-vdW": 0.39, "RPBE": 0.33}, {"member": "Rh(211)", "rev-vdW-DF2": -0.01, "r²SCAN+rVV10": -0.05, "optB88-vdW": -0.01, "RPBE": -0.16}], "agreement": {"margin": 0.05, "all methods but RPBE": {"on_each_member's_sign": {"agree": 3, "disagree": 0, "too_close_to_tell": 1}, "on_each_pair's_order": {"agree": 6, "disagree": 0}}, "all methods": {"on_each_member's_sign": {"agree": 3, "disagree": 0, "too_close_to_tell": 1}, "on_each_pair's_order": {"agree": 6, "disagree": 0}}, "r²SCAN+rVV10 against rev-vdW-DF2": {"on_each_member's_sign": {"agree": 3, "disagree": 0, "too_close_to_tell": 1}, "on_each_pair's_order": {"agree": 6, "disagree": 0}, "mean_difference": -0.0375, "mean_absolute_difference_as_percent_of_the_mean_size": 7.4, "mean_absolute_difference_in_changes_between_members_as_percent_of_their_mean_size": 4.4}, "optB88-vdW against rev-vdW-DF2": {"on_each_member's_sign": {"agree": 3, "disagree": 0, "too_close_to_tell": 1}, "on_each_pair's_order": {"agree": 6, "disagree": 0}, "mean_difference": 0.0675, "mean_absolute_difference_as_percent_of_the_mean_size": 13.2, "mean_absolute_difference_in_changes_between_members_as_percent_of_their_mean_size": 8.0}, "RPBE against rev-vdW-DF2": {"on_each_member's_sign": {"agree": 3, "disagree": 0, "too_close_to_tell": 1}, "on_each_pair's_order": {"agree": 6, "disagree": 0}, "mean_difference": -0.025, "mean_absolute_difference_as_percent_of_the_mean_size": 17.6, "mean_absolute_difference_in_changes_between_members_as_percent_of_their_mean_size": 22.8}}}, {"quantity": "the barrier, as the rise from the reactants to the highest of them, the top and the products, in eV", "methods_and_checks": ["Plane-wave PAW DFT. rev-vdW-DF2 made the structures and vibrations, from starts that learned potentials proposed, and r²SCAN+rVV10, optB88-vdW and RPBE are single points on those structures. optB88-vdW is close kin to rev-vdW-DF2, so their agreement shows little, and RPBE has no dispersion, so it binds large fragments too weakly. A star marks what is adsorbed. Each fragment is alone in its cell on a clean face, where a film that grows is crowded and rough. Energies are electronic, with no zero-point energy unless they say so. Against 15 barriers of small molecules on Ru, Rh, Ir and NiAl, derived from measurements (three are those of functionals that match molecular beams, one of them RPBE), the mean absolute error was 0.41 eV (46% of the mean size) in rev-vdW-DF2, 0.50 (55%) in r²SCAN+rVV10, 0.35 (39%) in optB88-vdW and 0.16 (18%) in RPBE. On average rev-vdW-DF2 put the 7 from the gas 0.56 eV (77%) too low, the 5 splittings on the surface 0.29 eV (31%) too low and the 3 recombinations 0.28 eV (22%) too high. In rev-vdW-DF2, 29 differences between them of over 0.2 eV (0.87 on average) were 58% off, and 86% had the right sign. So rev-vdW-DF2 missed our pass mark (0.2 eV and 25%, with differences under 50% off and 85% right in sign). RPBE met it. Trends between faces are barely tested. No measured case had a halogen, a precursor or a large ligand, or was on Mo or a silicide."], "members": [{"member": "Mo(110)", "rev-vdW-DF2": 1.75, "r²SCAN+rVV10": 1.78, "optB88-vdW": 1.86, "RPBE": 1.9}, {"member": "Mo(111)", "rev-vdW-DF2": 1.3, "r²SCAN+rVV10": 1.3, "optB88-vdW": 1.36, "RPBE": 1.26}, {"member": "Mo(321)", "rev-vdW-DF2": 1.29, "r²SCAN+rVV10": 1.33, "optB88-vdW": 1.42, "RPBE": 1.46}, {"member": "Rh(211)", "rev-vdW-DF2": 1.74, "r²SCAN+rVV10": 1.76, "optB88-vdW": 1.8, "RPBE": 1.95}], "agreement": {"margin": 0.05, "all methods but RPBE": {"on_each_member's_sign": {"agree": 4, "disagree": 0}, "on_each_pair's_order": {"agree": 4, "disagree": 0, "too_close_to_tell": 2}}, "all methods": {"on_each_member's_sign": {"agree": 4, "disagree": 0}, "on_each_pair's_order": {"agree": 4, "disagree": 0, "too_close_to_tell": 2}}, "r²SCAN+rVV10 against rev-vdW-DF2": {"on_each_member's_sign": {"agree": 4, "disagree": 0}, "on_each_pair's_order": {"agree": 4, "disagree": 0, "too_close_to_tell": 2}, "mean_difference": 0.0225, "mean_absolute_difference_as_percent_of_the_mean_size": 1.5, "mean_absolute_difference_in_changes_between_members_as_percent_of_their_mean_size": 7.1}, "optB88-vdW against rev-vdW-DF2": {"on_each_member's_sign": {"agree": 4, "disagree": 0}, "on_each_pair's_order": {"agree": 4, "disagree": 0, "too_close_to_tell": 2}, "mean_difference": 0.09, "mean_absolute_difference_as_percent_of_the_mean_size": 5.9, "mean_absolute_difference_in_changes_between_members_as_percent_of_their_mean_size": 14.3}, "RPBE against rev-vdW-DF2": {"on_each_member's_sign": {"agree": 4, "disagree": 0}, "on_each_pair's_order": {"agree": 4, "disagree": 0, "too_close_to_tell": 2}, "mean_difference": 0.122, "mean_absolute_difference_as_percent_of_the_mean_size": 9.4, "mean_absolute_difference_in_changes_between_members_as_percent_of_their_mean_size": 42.3}}}]}